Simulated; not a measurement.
{"property": "core-level binding energies and their shifts (XPS)", "surface": "hydroxylated anatase TiO₂(001), with 4.7 terminal OH per nm²", "species": "BuNH2 (butylamine), adsorbed whole. Its N is bonded to 1 Ti of the surface.", "structure_from": "r²SCAN+rVV10 in our DFT code relaxed it, after a search with a learned potential. It's the lowest structure found in which the adsorbate stays whole, but the search also met a lower product of a reaction. In that functional it lies at -1.24 eV from the clean slab and the free adsorbate.", "series": ["Core levels after adsorption of ammonia and the primary amines, RNH2, on hydroxylated anatase TiO₂(001), with 4.7 terminal OH per nm², changing the group R", "Core levels after adsorption of butyl compounds, BuX, on hydroxylated anatase TiO₂(001), with 4.7 terminal OH per nm², changing the head group X", "Core levels after adsorption of BuNH2 on hydroxylated crystalline oxides, changing the oxide"], "slab": "The slab was cut from the bulk crystal, with 4 trilayers, of which the lowest 2 are held. Split water has opened every third row of its Ti–O–Ti bridges, at places that were sought with the learned potential PET-MAD and ranked in r²SCAN+rVV10. Its back has the same ending, which is held too. Here its cell has 23 H, 78 O, 36 Ti, 4 C and N in all, on 1.28 nm², which makes 0.78 of the added species per nm². The spacing of the opened rows is this cell's, and the slab leaves out the real clean face's reconstruction. One OH in six gives no hydrogen bond.", "definition": "A binding energy is the energy that takes one electron out of that atom's core shell, with the other electrons relaxed and the nuclei held, as in the main line of an X-ray photoelectron spectrum (XPS). It counts from the clean face's vacuum level, with the substrate's own lines held where they are on the clean face, as spectra are aligned in practice. A measured spectrum counts from the sample's Fermi level, and so lies several eV lower, so it's the distances between the lines here, the substrate's included, that compare with one. A shift is this line less the other, so that a positive one is a higher binding energy. Its initial-state part is the change in the depth of the shell's Kohn–Sham level without a hole, and its final-state part is the rest, which is negative where the hole is better screened. Satellites, multiplets and vibrations are left out.", "method": "Plane-wave PAW DFT in VASP 6.6.1, in r²SCAN, HSE06 and PBEsol, all on that one structure, with a cutoff of 450 eV, real-space projectors, Gaussian smearing of 0.05 eV, a shifted 2×2 mesh, and the Coulomb kernel cut off across the vacuum. The PAW files are H, O, Ti_sv, C and N_GW. Each energy is the difference of two self-consistent total energies, with and without the hole (ΔSCF). The hole is spherical and has no spin, and the rest of the core is frozen. The runs have no spin. The electron leaves the slab. Our own classical correction turns the thin slab, with a hole in every cell, into a thick solid with one hole. It treats the hole as a charge in a layered dielectric (after Komsa and Pasquarello, Phys. Rev. Lett. 110, 095505, 2013), whose permittivity is the slab's own answer to a field in r²SCAN. With a hole the bands' fillings are held, with few or no empty bands, so VASP's warnings of too few bands and of their order are expected. The energy is minimised until a step gains under 3 meV, or for at most 16 steps (twice, if those still gain over 30), in PBEsol from the ground state's orbitals, and then in each other functional from the last one's. That aims at the state which grows out of the ground state, though where the hole pulls an empty level down, electrons can drift into it. HSE06 took one point of that mesh, plus r²SCAN's change from there to the whole mesh. Charges are Bader's, from critic2, and count the hole's own. They're only a rough guide to a shift, since a hole makes its atom's basin swell, and the border between two atoms of one element moves easily. So a species' gain of Bader electrons overstates what the hole draws from the slab, most of all where its atom is bonded to the surface. A bond here is a distance within about 0.4 Å of the sum of two covalent radii.", "scale": "The calculation gives only differences, so each functional is made to match one measured line of each element, which no shift depends on: N 1s at 405.52 eV in NH3 gas (as given by Jana and Herbert, 2023); C 1s at 290.84 eV in CH4 gas (as given by Wang and Chong, 2025); Ti 2p3/2 at 453.8 eV from the Fermi level in titanium (as given by the X-Ray Data Booklet), with HSE06 made to match r²SCAN on TiCl4 gas instead; O 1s at 539.9 eV in H2O gas (as given by Ozaki et al., 2016). ", "known_errors": "Our lab check was on OH, water and small molecules on oxides, half of them on TiO₂. r²SCAN missed 14 measured shifts between two lines of one element in one sample by 0.30 eV on average, or 11% of their mean size (HSE06 by 0.31 eV and PBEsol by 0.29 eV), and by 1.1 at most, and had the right sign in 14 of the 14 of 0.2 eV or more. It missed 4 distances between lines of unlike elements by 0.34 eV on average, or 0.16% (HSE06 by 0.26 eV and PBEsol by 0.53 eV), and by 0.5 at most. That met our own marks. A transition metal's own line in a compound is less sure: r²SCAN missed 6 measured shifts of Ti, Cr, Fe and Co between gases by 0.45 eV on average, or 18% (HSE06 by 0.30 eV). The scale of Ti is set in a metallic crystal, and carries over to other materials less well. On such scales r²SCAN's binding energies of gases were off from measurements by -0.1 to +0.1 eV for Sn, -1.2 to -0.3 eV for Ti, -1.1 to -0.3 eV for Cr, +0.3 to +0.4 eV for Fe and +0.2 to +0.9 eV for Co (at most 0.3%), and no other element was tested. A distance between such a line and another element's has that error too, and shifts between like compounds should be surer. On the molecules by which we chose the PAW files, r²SCAN's shifts differed on average from those of all-electron PySCF, whose whole core relaxes, by 0.04 eV for N (1%; 8 molecules; 0.02 eV in the final-state part alone), 0.05 eV for C (1%; 10 molecules; 0.03 eV in the final-state part alone), 0.09 eV for Ti (3%; 3 molecules; 0.10 eV in the final-state part alone) and 0.03 eV for O (2%; 8 molecules; 0.05 eV in the final-state part alone). In tests on a few insulators and semiconductors, a line moved by 0.03 eV on average and 0.16 at most with the holes twice as far apart, at the same coverage (21 holes, in PBEsol); by 0.03 eV on average and 0.10 at most with a thicker slab (9 holes, in PBEsol); by 0.01 eV on average and 0.08 at most with a finer k-mesh (15 holes, in PBEsol); by 0.03 eV on average and 0.13 at most with a cutoff of 600 eV and exact projectors (9 holes, in r²SCAN). Between our thin slabs of one compound, the distance of the substrate's own lines from each other varies by up to about 0.4 eV (0.7 in SrTiO₃). No shift of a surface species from a free molecule was checked against measurements, and such a one also has the error of the face's vacuum level. The lines are for this coverage, and include the field of the species in the other cells. In three PBEsol tests outside metals, a quarter of the coverage moved a line by 0.14 to 0.37 eV, or 14 to 27% of the species' change to the vacuum level. A line also depends on its structure: bonds 0.02 Å shorter moved one molecule's Hf 4f by 0.22 eV.", "substrate": {"about": "Its own lines are of a hole on one atom near the clean slab's middle, which is only 5 Å under its outermost atoms, moved by their initial-state shifts to the mean of that element's atoms there.", "binding_energy_eV": {"Ti 2p3/2": {"r²SCAN": 463.5, "HSE06": 463.84, "PBEsol": 463.03}, "O 1s": {"r²SCAN": 535.65, "HSE06": 535.76, "PBEsol": 535.69}}, "standard_deviation_of_those_atoms'_levels_in_r²SCAN_eV": {"Ti": 0.06, "O": 0.12}, "electronic_permittivity_in_the_slab's_middle_in_r²SCAN": 5.6, "change_of_the_vacuum_level_from_the_clean_face's_in_r²SCAN_eV": -0.64}, "lines": [{"line": "N 1s", "atom": "N1", "which_is": "N in BuNH2, bonded to 2 H and C, and to Ti of the surface", "atoms_like_it_with_itself": 1, "bond_lengths_ang": {"H": [1.02, 1.02], "C": [1.48], "surface Ti": [2.25]}, "height_over_the_clean_face's_outermost_heavy_atom_ang": 0.5, "binding_energy_eV": {"r²SCAN": 405.31, "HSE06": 405.42, "PBEsol": 405.28}, "shifts": [{"from": "free BuNH2's N bonded to 2 H and C", "eV": {"r²SCAN": 0.56, "HSE06": 0.63, "PBEsol": 0.49}, "initial-state_part_in_r²SCAN_eV": 2.43, "final-state_part_in_r²SCAN_eV": -1.87}], "in_r²SCAN": {"bader_charge_without_and_with_the_hole_e": [-1.18, -1.26], "species'_gain_of_bader_electrons_with_the_hole": 0.19, "correction_for_the_hole's_images_already_included_eV": 2.7}}, {"line": "C 1s", "atom": "C2", "which_is": "C in BuNH2, bonded to 2 H, N and C", "atoms_like_it_with_itself": 1, "bond_lengths_ang": {"H": [1.09, 1.1], "N": [1.48], "C": [1.52]}, "height_over_the_clean_face's_outermost_heavy_atom_ang": 1.6, "binding_energy_eV": {"r²SCAN": 291.42, "HSE06": 291.5, "PBEsol": 291.38}, "shifts": [{"from": "free BuNH2's C bonded to 2 H, N and C", "eV": {"r²SCAN": 0.16, "HSE06": 0.21, "PBEsol": 0.07}, "initial-state_part_in_r²SCAN_eV": 1.42, "final-state_part_in_r²SCAN_eV": -1.26}], "in_r²SCAN": {"bader_charge_without_and_with_the_hole_e": [0.33, -0.75], "correction_for_the_hole's_images_already_included_eV": 2.86}}, {"line": "C 1s", "atom": "C3", "which_is": "C in BuNH2, bonded to 2 H and 2 C", "atoms_like_it_with_itself": 2, "bond_lengths_ang": {"H": [1.1, 1.1], "C": [1.52, 1.52]}, "height_over_the_clean_face's_outermost_heavy_atom_ang": 2.7, "binding_energy_eV": {"r²SCAN": 290.45, "HSE06": 290.5, "PBEsol": 290.45}, "shifts": [{"from": "free BuNH2's C bonded to 2 H and 2 C (the one at 290.58 eV in r²SCAN, 1.52 and 1.52 Å from its heavy neighbours)", "eV": {"HSE06": -0.1, "PBEsol": -0.19}, "initial-state_part_in_r²SCAN_eV": 0.79, "final-state_part_in_r²SCAN_eV": -0.92}], "in_r²SCAN": {"bader_charge_without_and_with_the_hole_e": [0.07, -1.08], "species'_gain_of_bader_electrons_with_the_hole": 0.08, "range_of_the_like_atoms'_initial-state_shifts_from_this_one_eV": [0.0, 0.15], "correction_for_the_hole's_images_already_included_eV": 3.08}}, {"line": "C 1s", "atom": "C4", "which_is": "C in BuNH2, bonded to 3 H and C", "atoms_like_it_with_itself": 1, "bond_lengths_ang": {"H": [1.09, 1.09, 1.09], "C": [1.52]}, "height_over_the_clean_face's_outermost_heavy_atom_ang": 2.7, "binding_energy_eV": {"r²SCAN": 290.24, "HSE06": 290.27, "PBEsol": 290.2}, "shifts": [{"from": "free BuNH2's C bonded to 3 H and C", "eV": {"r²SCAN": -0.32, "HSE06": -0.29, "PBEsol": -0.38}, "initial-state_part_in_r²SCAN_eV": 0.6, "final-state_part_in_r²SCAN_eV": -0.92}], "in_r²SCAN": {"bader_charge_without_and_with_the_hole_e": [0.04, -1.09], "species'_gain_of_bader_electrons_with_the_hole": 0.06, "correction_for_the_hole's_images_already_included_eV": 3.1}}, {"line": "Ti 2p3/2", "atom": "Ti5", "which_is": "surface Ti bonded to 5 O, and to N of the species", "atoms_like_it_with_itself": 1, "bond_lengths_ang": {"O": [1.83, 1.88, 1.9, 1.97, 2.02], "species N": [2.25]}, "height_over_the_clean_face's_outermost_heavy_atom_ang": -1.6, "binding_energy_eV": {"r²SCAN": 463.35, "HSE06": 463.62, "PBEsol": 462.91}, "shifts": [{"from": "the substrate's own line", "eV": {"r²SCAN": -0.15, "HSE06": -0.22, "PBEsol": -0.12}, "initial-state_part_in_r²SCAN_eV": -0.28}], "in_r²SCAN": {"bader_charge_without_and_with_the_hole_e": [2.31, 2.1], "correction_for_the_hole's_images_already_included_eV": 2.39}}], "agreement_of_the_functionals": {"shifts_whose_sign_they_agree_on": 4, "shifts_whose_sign_they_disagree_on": 0, "other_shifts_within_0.1_eV_of_zero_in_one_or_more": 1, "their_mean_span": "0.11 eV, or 44% of the shifts' mean size"}, "clean_face's_top_atoms'_binding_energies_in_r²SCAN_eV": ["Ti bonded to 5 O, 1.7 Å deep: 463.21"], "structure": {"about": "In Å, with z along the outward normal. The atoms with lines are numbered, and the rest of the species and the slab's nearest atoms follow.", "cell_ang": [[11.325, 0.0, 0.0], [0.0, 11.325, 0.0], [0.0, 0.0, 25.0]], "atoms": ["N1 0.00 0.00 0.00", "C2 -0.98 -0.25 1.08", "C3 -3.13 0.53 2.16", "C4 -4.22 1.59 2.18", "Ti5 -0.82 -0.06 -2.09", "C -2.08 0.80 1.09", "H -3.81 2.58 2.40", "H -4.71 1.66 1.20", "H -4.98 1.37 2.92", "H -2.64 0.48 3.15", "H -3.57 -0.45 1.99", "H -1.64 1.79 1.24", "H -2.57 0.84 0.11", "H -0.48 -0.27 2.05", "H -1.40 -1.24 0.90", "H 0.46 0.90 0.13", "H 0.72 -0.72 0.02", "O -1.03 -1.79 -1.54", "O -0.96 1.77 -1.69", "O 1.02 -0.07 -2.56", "O -2.73 -0.01 -2.57", "O -0.85 -0.06 -4.11", "O -4.58 1.63 -1.47", "H -1.86 4.27 0.01", "O 2.92 -1.65 -1.44", "O 2.82 1.63 -1.43", "Ti 0.99 -0.02 -4.52", "Ti -2.70 -0.02 -4.52", "O -1.04 4.36 -0.48", "Ti -4.60 -0.04 -2.25", "Ti 2.94 -0.01 -2.24", "O -4.95 4.37 -0.64", "H -5.88 4.35 -0.34", "Ti -0.87 -3.47 -2.10", "Ti -0.89 3.44 -2.11"]}, "run_times": ["the ground state of a slab in VASP, in PBEsol and then r²SCAN, with its answer to a field (142 atoms): 1,371 s on 16 vCPUs (AMD EPYC).", "the ground state of a slab in VASP, in PBEsol and then r²SCAN and then HSE06 (142 atoms): 3,908 s on 16 vCPUs (AMD EPYC).", "a core hole of a slab in VASP, in PBEsol and then r²SCAN, 5 runs (142 atoms): 804 to 1,177 s each on 16 vCPUs (AMD EPYC, Intel Xeon).", "a core hole of a slab in VASP, in PBEsol and then r²SCAN and then HSE06, 5 runs (142 atoms): 2,397 to 3,769 s each on 16 vCPUs (AMD EPYC, Intel Xeon)."]}